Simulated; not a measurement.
{"compound": "Zn3(C6H12NO)3(Me)3", "formula": "C21H45N3O3Zn3", "g_per_mol": 583.7, "ligands_with_charges_guessed_from_their_bond_lengths": {"C6H12NO": "CC([O-])=NC(C)(C)C, bound by 1 N and 1 O to 2 metal atoms", "Me": "[CH3-], bound by 1 C"}, "crystal": "The start is a measured structure (at 203 K, Schmidt et al., 2011, doi:10.1021/om101107e; COD 4064049). As it's used here, it's in P-1 and is made of molecules, with 2 C21H45N3O3Zn3 in a primitive cell.", "method": "Plane-wave PAW DFT in VASP 6.6.1, at 520 eV, without spin–orbit coupling. rev-vdW-DF2 relaxed the crystal, with its cell and in its starting symmetry unless a mode at Γ proved clearly unstable, and the free molecule. r²SCAN-D4, r²SCAN+rVV10 and, in all but the dearest crystals, PBE0-D4 are single points on those structures. The compound is taken to stay this crystal and to evaporate whole: melting, other crystal forms, the loss of a ligand and decomposition weren't calculated, so a value doesn't show that it can be sublimed. Each molecule is in a cube that keeps it over 9 Å from its images, with a dipole correction. The crystal's k-mesh is 2×2×2 for its energies, in a primitive cell of 9.2×12.4×13.3 Å, and repeats over at least 10.5 Å for its relaxation. PBE0's exact exchange is cut off at 7 Å in both phases. No other size of molecule was tried in the vapour. Its vibrations weren't calculated, so it has no vapour pressure, and the crystal's stability is untested.", "known_errors": ["In a check against measurements, rev-vdW-DF2 met our marks for enthalpies and temperatures, but missed our mark for changes between like compounds. They're mostly halides, carbonyls, cyclopentadienyls and β-diketonates, with no amide or alkoxide. Some vibrations, single points and gases' shapes were redone after its first scores.", "On 69 measured crystals the enthalpy's mean error was 13% in rev-vdW-DF2, 13% in r²SCAN-D4, 19% in r²SCAN+rVV10 and 11% in PBE0-D4, with biases of +8%, +3%, +17% and +3%. Part of that is the measurements', as two of one compound differ by 13% on average, in the 39 that have several. In rev-vdW-DF2 the change between 92 like pairs was off by 14 kJ/mol (81% of its mean size), with the right sign in 40 of the 53 changes of 10 kJ/mol or more.", "On 29, the kelvins at which a measured pressure is reached were off by 8%, 12%, 8% and 12%, in that order of methods, and the pressures by a mean 1.0, 1.6, 1.0 and 1.7 powers of ten. For the 16 metal-organics, hypothetical packings included, log10 of the calculated pressure over the measured one averaged +1.2, +1.9, +0.1 and +2.4, and 9 M(acac)3's entropies of sublimation were 12 to 20% too high, which r²SCAN+rVV10's high enthalpies offset.", "Hypothetical packings were off by 24% in 25 enthalpies and 15% in 6 temperatures, in rev-vdW-DF2. The worst temperature, ZrBr4's, was off by -44%.", "A second DFT program, our DFT code, repeated 44 early crystals' static energies on the same structures. It differed by a mean 1.5% in r²SCAN+rVV10, but was always lower in rev-vdW-DF2: by 4 to 7% for compounds with carbon, and by up to 18% for halides.", "In small crystals, 680 eV (six tested) or finer grids (five) moved the static energies by 0.6% at most. Another 3 Å on the least vacuum and the mesh's least repeat (eleven) moved them by up to 0.3%, or 2% in SbI3. A larger cell for the vibrations moved six crystals' entropies by up to 1.6%, and their lowest optical modes by up to 7%, but in 39 whose first cell had forces of over 0.04 eV/Å it moved the entropy by up to 6%, and in 17 of those a low mode by 10 to 58%. ", "For a random 30 early molecules of over 35 atoms, a longer search of the gas's shapes, from another seed, gained at most 0.6 kJ/mol (0.3% of the static energy). "], "spin": {"net_unpaired_electrons": "0", "about": "No other spin of the crystal's own molecule was calculated. The monomer's spin was chosen separately."}, "sublimation": [{"change": "Zn3(C6H12NO)3(Me)3, crystal → Zn3(C6H12NO)3(Me)3, gas", "static_energy_kJ_per_mol": {"rev-vdW-DF2": 155.9, "r²SCAN-D4": 141.0, "r²SCAN+rVV10": 163.6, "PBE0-D4": 132.2, "range": "31.4 kJ/mol, 21% of their mean size"}, "enthalpy_at_298_K_kJ_per_mol_guessed_as_2RT_less": {"rev-vdW-DF2": 150.9, "r²SCAN-D4": 136.0, "r²SCAN+rVV10": 158.7, "PBE0-D4": 127.3, "range": "31.4 kJ/mol, 22% of their mean size"}}, {"change": "1/3 Zn3(C6H12NO)3(Me)3, crystal → ZnC7H15NO (the monomer), gas", "static_energy_kJ_per_mol": {"rev-vdW-DF2": 113.1, "r²SCAN-D4": 119.7, "r²SCAN+rVV10": 129.3, "PBE0-D4": 113.9, "range": "16.2 kJ/mol, 14% of their mean size"}, "enthalpy_at_298_K_kJ_per_mol_guessed_as_2RT_less": {"rev-vdW-DF2": 108.1, "r²SCAN-D4": 114.7, "r²SCAN+rVV10": 124.4, "PBE0-D4": 108.9, "range": "16.3 kJ/mol, 14% of their mean size"}}], "parts_of_the_first_static_energy_kJ_per_mol": {"parting_the_rigid_molecules_in_rev-vdW-DF2": 167.1, "their_relaxing_in_the_gas_in_rev-vdW-DF2": -11.2, "the_D4_term_of_r²SCAN-D4": 97.4, "the_D4_term_of_PBE0-D4": 156.2}, "in_rev-vdW-DF2": {"mean_bonds_Å": {"measured": {"Zn–N": 2.031, "Zn–O": 2.122, "Zn–C": 1.957}, "relaxed_crystal": {"Zn–N": 2.017, "Zn–O": 2.193, "Zn–C": 1.959}, "gas": {"Zn–N": 2.026, "Zn–O": 2.184, "Zn–C": 1.954}}, "crystal": {"density_g_per_cm3": 1.426, "short_contacts_between_molecules_Å": {"O···H": 2.45, "H···H": 2.18, "C···H": 2.79, "Zn···C": 3.85}, "space_group": "P-1", "hall_symbol": "-P 1", "cell_Å_and_degrees": [9.178, 12.405, 13.313, 74.693, 74.601, 71.666], "fractional_sites": "Zn 0.2546 0.7129 0.9137; Zn 0.4761 0.9570 0.7298; Zn 0.5773 0.6598 0.6509; O 0.2754 0.8749 0.8336; O 0.4913 0.6454 0.8107; O 0.4962 0.8667 0.6147; N 0.4502 0.6786 0.9718; N 0.2536 0.0571 0.7536; N 0.3746 0.7434 0.6018; C 0.1823 0.9788 0.8137; C 0.5530 0.6521 0.8869; C 0.3776 0.8513 0.5875; C 0.0097 0.9937 0.8570; C 0.7278 0.6293 0.8685; C 0.2633 0.9576 0.5409; C 0.4834 0.8265 0.0489; C 0.6178 0.6156 0.1111; C 0.3284 0.6850 0.1541; C 0.1294 0.2372 0.8245; C 0.0591 0.2165 0.6598; C 0.3255 0.2309 0.6544; C 0.0878 0.7643 0.6196; C 0.2873 0.7042 0.4576; C 0.2840 0.5731 0.6360; C 0.4745 0.7004 0.0691; C 0.1881 0.1837 0.7245; C 0.2577 0.7000 0.5775; C 0.0621 0.6673 0.9329; C 0.6826 0.9478 0.7527; C 0.7908 0.5716 0.5993; H 0.9912 0.9405 0.9374; H 0.9612 0.9610 0.8069; H 0.9431 0.0837 0.8590; H 0.7615 0.6934 0.8943; H 0.7789 0.6312 0.7837; H 0.7785 0.5432 0.9137; H 0.2218 0.9428 0.4768; H 0.1607 0.9840 0.6030; H 0.3207 0.0285 0.5092; H 0.4856 0.8491 0.1232; H 0.5896 0.8397 0.9904; H 0.3812 0.8868 0.0175; H 0.6159 0.5257 0.1179; H 0.6123 0.6277 0.1912; H 0.7298 0.6290 0.0619; H 0.2216 0.7417 0.1263; H 0.3316 0.7069 0.2284; H 0.3210 0.5947 0.1717; H 0.0280 0.2095 0.8776; H 0.0937 0.3326 0.8023; H 0.2233 0.2123 0.8698; H 0.1060 0.1856 0.5843; H 0.0150 0.3116 0.6405; H 0.9589 0.1811 0.7028; H 0.4201 0.2106 0.6985; H 0.2872 0.3256 0.6284; H 0.3731 0.1923 0.5829; H 0.0739 0.7730 0.7021; H 0.0079 0.7142 0.6192; H 0.0498 0.8510 0.5713; H 0.2703 0.7937 0.4116; H 0.2070 0.6648 0.4402; H 0.4085 0.6555 0.4297; H 0.4050 0.5230 0.6089; H 0.2026 0.5330 0.6208; H 0.2648 0.5676 0.7222; H 0.0730 0.6172 0.8728; H 0.9617 0.7440 0.9242; H 0.0337 0.6129 0.0117; H 0.7732 0.8783 0.7171; H 0.6851 0.9314 0.8377; H 0.7142 0.0303 0.7154; H 0.8361 0.5010 0.6625; H 0.8704 0.6287 0.5710; H 0.7973 0.5331 0.5320"}, "gas": {"Zn3(C6H12NO)3(Me)3": {"search": "The learned potential OrbMol-v2 relaxed 32 shaken starts, with any groups turned, and no other isomer tried. DFT relaxed the shape that it has in the crystal's start, and the potential's lowest. They ended within 0.3 kJ/mol.", "ligand_atoms_at_bonding_distance": "Zn has 1 C and 1 N and 2 O (×3)", "dipole_D": 4.23, "structure_Å": "Zn 0.355 1.322 1.693; Zn -0.807 -1.870 -0.433; Zn -0.431 1.368 -2.305; O 0.193 -0.676 1.239; O -0.714 1.745 -0.303; O 0.217 -0.864 -1.886; N -1.643 1.615 1.690; N 0.581 -2.788 0.755; N 1.519 0.913 -2.108; C 0.816 -1.780 1.559; C -1.821 1.765 0.402; C 1.433 -0.377 -1.904; C 1.682 -1.735 2.790; C -3.115 1.931 -0.345; C 2.566 -1.350 -1.706; C -3.662 0.409 2.518; C -3.367 2.903 2.940; C -1.879 1.236 4.047; C 0.472 -4.812 2.193; C 2.547 -4.338 0.806; C 0.396 -4.939 -0.297; C 3.715 1.554 -1.073; C 3.409 1.494 -3.594; C 2.229 3.201 -2.197; C -2.658 1.550 2.760; C 1.017 -4.192 0.894; C 2.730 1.749 -2.238; C 2.018 2.067 2.399; C -2.720 -1.978 -0.819; C -1.760 1.862 -3.647; H 1.057 -1.453 3.652; H 2.430 -0.936 2.667; H 2.191 -2.676 3.013; H -3.960 2.187 0.301; H -3.345 0.988 -0.867; H -2.991 2.705 -1.114; H 3.478 -1.058 -2.239; H 2.802 -1.425 -0.632; H 2.243 -2.341 -2.048; H -4.319 0.294 3.395; H -4.301 0.587 1.643; H -3.123 -0.538 2.361; H -2.624 3.697 3.112; H -4.041 2.865 3.810; H -3.968 3.182 2.063; H -1.353 0.272 3.950; H -2.561 1.173 4.909; H -1.133 2.021 4.250; H 0.910 -4.354 3.091; H 0.694 -5.890 2.223; H -0.620 -4.683 2.240; H 2.917 -3.921 -0.142; H 2.823 -5.404 0.840; H 3.071 -3.833 1.629; H -0.703 -4.873 -0.264; H 0.682 -6.001 -0.281; H 0.739 -4.501 -1.248; H 3.188 1.649 -0.112; H 4.494 2.330 -1.115; H 4.220 0.579 -1.101; H 3.790 0.465 -3.676; H 4.259 2.181 -3.732; H 2.693 1.659 -4.414; H 1.513 3.386 -3.014; H 3.067 3.905 -2.307; H 1.723 3.404 -1.239; H 2.221 3.061 1.971; H 2.889 1.428 2.190; H 1.950 2.188 3.493; H -2.957 -1.389 -1.720; H -3.324 -1.592 0.017; H -3.040 -3.015 -1.006; H -2.077 2.911 -3.536; H -2.656 1.228 -3.551; H -1.368 1.735 -4.667"}, "ZnC7H15NO (the monomer)": {"search": "The learned potential OrbMol-v2 relaxed 32 shaken starts, with its groups turned and its ligands swung about the metal. DFT relaxed the shape that it has in the crystal's start, and the potential's lowest. They ended within 0.3 kJ/mol.", "net_unpaired_electrons": 0, "ligand_atoms_at_bonding_distance": "Zn has 1 C and 1 N and 1 O", "dipole_D": 3.27, "structure_Å": "Zn 0.945 0.935 0.528; O -0.618 1.826 -0.696; N -0.370 -0.320 -0.211; C -1.069 0.632 -0.834; C -2.295 0.440 -1.690; C 2.445 1.684 1.479; C -0.669 -2.393 -1.569; C -1.865 -2.108 0.650; C 0.614 -2.368 0.567; C -0.601 -1.776 -0.162; H -1.984 0.358 -2.743; H -2.923 1.336 -1.599; H -2.877 -0.451 -1.433; H 2.086 2.344 2.282; H 3.060 2.286 0.794; H 3.078 0.905 1.926; H 0.223 -2.114 -2.150; H -0.704 -3.492 -1.498; H -1.559 -2.069 -2.126; H -1.794 -1.670 1.658; H -1.978 -3.199 0.754; H -2.777 -1.721 0.175; H 1.541 -2.149 0.014; H 0.517 -3.459 0.661; H 0.705 -1.940 1.578"}}}, "run_times": ["r²SCAN single point on a molecule, to choose its spin, in VASP (75 atoms): 63 s on 32 vCPUs (AMD EPYC).", "rev-vdW-DF2 relaxation of a crystal and its cell in VASP (150 atoms): 2,452 s on 16 vCPUs (AMD EPYC).", "single points on a crystal, up to r²SCAN+rVV10, in VASP (150 atoms): 1,524 s on 16 vCPUs (AMD EPYC).", "single points on a crystal, up to PBE0, in VASP (150 atoms): 17,589 s on 32 vCPUs (AMD EPYC).", "rev-vdW-DF2 single point on a molecule in its crystal's shape, in VASP (75 atoms): 157 s on 32 vCPUs (AMD EPYC).", "a search of a molecule's shapes, with the learned potential OrbMol-v2, 3 runs (25 to 75 atoms): 46 to 287 s each on 8 vCPUs (AMD EPYC, Intel Xeon).", "rev-vdW-DF2 relaxation of a molecule in VASP, 2 runs (75 atoms): 1,406 to 1,466 s each on 32 vCPUs (AMD EPYC).", "single points on a molecule, up to r²SCAN+rVV10, in VASP (75 atoms): 839 s on 32 vCPUs (Intel Xeon).", "single points on a molecule, up to PBE0, in VASP (75 atoms): 622 s on 32 vCPUs (AMD EPYC).", "r²SCAN single point on a molecule, to choose its spin, in VASP (25 atoms): 49 s on 16 vCPUs (AMD EPYC).", "rev-vdW-DF2 relaxation of a molecule in VASP, 2 runs (25 atoms): 692 to 740 s each on 16 vCPUs (AMD EPYC, Intel Xeon).", "single points on a molecule, up to r²SCAN+rVV10, in VASP (25 atoms): 369 s on 16 vCPUs (Intel Xeon).", "single points on a molecule, up to PBE0, in VASP (25 atoms): 172 s on 16 vCPUs (AMD EPYC)."]}